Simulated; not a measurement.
{"material": "amorphous Hf₅₀W₂₇Ba₂₃ oxide", "nominal_atomic_percent": {"Ba": 7.57, "Hf": 16.45, "O": 67.11, "W": 8.88}, "how_its_cells_were_made": "The learned potential PET-MAD-S 1.6 cooled 6 melts of about 101 atoms (starting temperature 4400 to 4500 K) at 98 to 99 K/ps, with its pressure corrected to DFT's, to 45% of their starting temperature, and then to 300 K in a few ps. VASP, in r²SCAN+rVV10 without spin, then relaxed each glass's atoms and volume at 0 K. Springs kept the hot anions from pairing. So fast a quench leaves more disorder than a real glass has, and the composition may really crystallise or unmix.", "cell": "Number 1 of 6. One cell's values scatter about the glass's.", "atoms_in_the_cell": {"Ba": 8, "Hf": 17, "O": 69, "W": 9}, "structure": {"method": "A learned potential's quench, last relaxed in r²SCAN+rVV10 by our DFT code.", "cubic_cell_side_angstrom": 11.451, "positions_angstrom": {"Ba": [[1.21, 9.37, 2.12], [1.91, 8.96, 6.38], [10.79, 4.35, 6.12], [9.24, 7.83, 8.22], [7.98, 10.72, 1.96], [6.52, 5.98, 4.49], [0.72, 2.29, 0.63], [6.16, 1.91, 5.13]], "Hf": [[4.59, 7.61, 1.22], [1.76, 1.31, 7.39], [9.99, 5.07, 2.12], [6.51, 9.03, 10.48], [5.26, 7.8, 7.69], [7.15, 9.65, 5.86], [7.64, 3.22, 1.84], [0.58, 10.79, 10.11], [6.97, 5.87, 10.95], [4.64, 9.47, 3.93], [4.44, 2.96, 1.97], [3.35, 4.76, 7.89], [5.09, 0.09, 8.08], [2.5, 8.28, 10.0], [4.21, 10.95, 0.33], [3.22, 5.12, 11.15], [5.57, 2.47, 9.97]], "O": [[2.21, 10.29, 11.15], [4.48, 1.03, 1.51], [2.66, 10.1, 4.2], [6.05, 3.06, 0.46], [1.26, 1.0, 9.33], [9.61, 0.91, 5.18], [1.89, 0.47, 2.36], [11.26, 2.77, 4.13], [6.25, 7.13, 9.41], [4.99, 7.57, 3.17], [1.8, 4.86, 4.96], [9.67, 0.33, 8.71], [8.5, 8.14, 4.72], [7.11, 7.94, 6.87], [4.03, 9.57, 1.89], [9.81, 2.85, 10.23], [5.53, 2.07, 8.0], [9.28, 8.48, 1.93], [2.77, 6.15, 9.42], [4.58, 0.13, 4.16], [11.13, 9.12, 11.35], [4.94, 8.9, 5.87], [1.93, 7.22, 3.49], [8.29, 1.53, 0.63], [5.04, 5.68, 0.32], [1.11, 4.48, 10.64], [10.6, 0.38, 2.59], [8.7, 6.88, 10.57], [8.22, 4.92, 0.85], [10.34, 5.16, 8.82], [2.73, 2.97, 7.29], [8.38, 2.7, 7.09], [3.07, 3.35, 0.58], [9.92, 3.03, 1.94], [4.56, 0.71, 10.07], [4.43, 6.12, 6.98], [8.56, 4.67, 3.41], [3.44, 2.37, 3.67], [6.97, 4.28, 9.41], [5.92, 9.74, 8.69], [6.05, 3.6, 3.02], [3.55, 4.99, 2.63], [4.39, 8.81, 10.89], [8.1, 1.77, 3.29], [0.68, 4.72, 2.25], [8.53, 9.35, 10.81], [6.37, 11.31, 6.56], [2.71, 7.04, 0.45], [8.38, 5.45, 7.03], [1.31, 5.22, 7.66], [3.49, 8.48, 8.36], [1.73, 0.97, 5.29], [3.28, 11.43, 7.37], [0.43, 7.23, 9.78], [10.88, 7.38, 6.23], [11.16, 1.91, 7.06], [0.19, 10.86, 6.91], [9.0, 10.27, 6.59], [6.16, 10.57, 0.21], [10.46, 0.28, 11.12], [6.08, 4.18, 6.45], [1.09, 9.38, 8.91], [11.13, 9.32, 4.23], [6.62, 9.95, 3.97], [10.63, 6.42, 3.62], [6.56, 7.65, 0.61], [4.19, 4.04, 9.6], [10.58, 6.52, 0.77], [7.36, 1.37, 9.68]], "W": [[0.53, 5.53, 9.3], [10.14, 0.32, 6.94], [2.8, 0.63, 3.9], [10.25, 7.86, 4.63], [9.72, 8.07, 0.27], [9.04, 1.33, 10.44], [1.96, 5.46, 3.33], [7.42, 4.09, 7.59], [9.98, 1.73, 3.51]]}}, "density": {"method": "The volume that VASP's r²SCAN+rVV10 gave after the learned potential's quench.", "known_error": "It was 4% from the measured density (root mean square) in 45 oxide glasses and dense films.", "g_per_cm3": 7.62}, "thermal_conductivity": {"method": "Calculated by the harmonic theory of Allen and Feldman, in r²SCAN+rVV10 without spin, by our plane-wave PAW DFT code. That relaxed the cell's atoms again at its volume, to 0.003 eV/Å, and found its force constants by perturbation theory, at 500 eV and Γ. They were interpolated to 4×4×4 wavevectors, with the long-ranged forces of the Born charges. A mode's diffusivity sums its couplings to the others by the heat flux, and we gave that sum's delta function a Gaussian's standard deviation of 0.96 meV, which is four spacings of the lower half of the modes. The modes have Bose–Einstein statistics, and the structure is frozen at every temperature. Anharmonicity, the long free paths of sound waves, any electrons' heat and a film's interfaces are left out.", "known_error": "It usually reads low, and it failed its check on films. For about 55 bulk oxide glasses at room temperature, it gave a median 0.8 of the measured value, and 0.65 to 1.1 for eight in ten. About a quarter of those were measured as diffusivities, which we multiplied by our own heat capacities. For 19 oxide and nitride films the median was 0.8 too, but that range was 0.5 to 1.6, and it predicted the changes between one laboratory's films no better than assuming none. In–Zn and In–Ga–Zn oxides read 0.45 to 0.75, and no oxide of Hf or Zr could be checked. Other temperatures are nearly unchecked, and the cold values can be much lower still, as Si₃N₄'s was at 100 K.", "cautions": ["Some of these results are doubtful; see the notes after them."], "at_300_k_w_per_m_k": 0.584, "along_x_y_and_z_at_300_k_w_per_m_k": [0.562, 0.603, 0.586], "by_temperature_w_per_m_k": {"100 K": 0.344, "150 K": 0.436, "200 K": 0.501, "250 K": 0.549, "300 K": 0.584, "400 K": 0.629, "500 K": 0.655, "600 K": 0.671}, "notes_on_the_results": {"cautions": ["In this cell, some interpolated modes away from Γ are imaginary, and are left out."]}}, "dielectric_response": {"method": "Perturbation theory in r²SCAN+rVV10 by our DFT code, on a shifted 2×2×2 mesh, with the ions' part from the harmonic modes at Γ. One soft mode can dominate that part in a cell.", "known_error": "These weren't themselves checked against measurements. In 356 oxide cells both constants were a median 2% above those of a method in VASP, whose static constant erred by about 25% against measured oxides. That one was 1.6 to 1.8 times too high for five of nine films with much La or Zr, and only 0.4 to 0.6 of the four highest measured constants, those of Nb₂O₅, SrTa₂O₆, LaLuO₃ and a bismuth borate.", "electronic_dielectric_constant": 3.87, "static_dielectric_constant": 16.4, "mean_born_charges_e": {"Ba": 2.91, "Hf": 4.89, "O": -2.19, "W": 4.98}}, "run_times": ["r²SCAN+rVV10 relaxation, perturbation theory with a field and Allen–Feldman sums in our DFT code (103 atoms): 901 s on 16 vCPUs (AMD EPYC)."]}